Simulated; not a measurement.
{"material": "amorphous Al₀.₅Ti₀.₅O₁.₅N₀.₁₇ on 3C-SiC", "family": "amorphous insulators on silicon, germanium and other cubic channels", "design": {"channel": "3C-SiC", "host": "Ti", "guest": "Al", "share": 0.5, "nitrogen": 0.1}, "what": "one periodic stack of amorphous Al₀.₅Ti₀.₅O₁.₅N₀.₁₇ and 3C-SiC(001), with two interfaces", "formula": "Al17Ti17C60N7O69Si70", "method": "A stack is periodic, with two abrupt interfaces on 3C-SiC(001), and has no native oxide, interlayer, hydrogen or fixed charge. Both of the channel's faces end in Si. The insulator has just enough extra anions to take the electrons of the faces' cut bonds. The insulator was melted and quenched between the faces by the learned potential PET-MAD, with every mass set to 25 u, under restraints that keep the channel whole, its back bonds free of anions, the anions apart and the film unpolarised. Then r²SCAN relaxed it for up to about eight steps at one k-point, with the channel's inner planes held, and lined up the two sides by the potentials at their atoms. The insulator's edges are medians over 6 cells of the glass alone, which PET-MAD quenched and r²SCAN relaxed. They are from PBE0 with 1/ε∞ of exact exchange, in one snapshot of PET-MAD's zero-point and 300 K vibrations. The channel's edges are HSE06's at r²SCAN's lattice, with the valence edge raised as spin–orbit coupling raises r²SCAN's. The code is our DFT code, but for the channel's lattice and spin–orbit shift and the glass's ε∞, which are VASP's.", "check_against_measurements": {"summary": "This method failed its check, against internal photoemission from one group on 12 channels and photoemission from seven groups on silicon. Between channels, a change in the insulator's conduction edge over the channel's valence edge was 0.68 eV off (root mean square), where 0.5 was allowed and predicting no change gives 0.70. A change of insulator was 0.69 eV off for electrons, against 0.64, and 0.87 for holes, against 0.92. Without silica, both were about twice as far off as predicting no change. Against internal photoemission, the conduction edges of insulators other than silica lay 0.5 eV too low on silicon, on average, and 0.5 eV too high on germanium. Barriers for holes were 0.7 eV too high on average, and Al₂O₃'s and HfO₂'s on silicon 0.9 to 2.3 eV too high. Nine of the alloy channels weren't compared, SiGe among them. The channel's gap, which the barrier for electrons subtracts, is unchecked, as are the density, the permittivity and the bonds.", "properties": {}}, "caveats": ["The potential feels no long-range field, and it sets where the ions near the interface end up, and so the interface's dipole. Melting eight pairs again in r²SCAN moved their mean barriers by up to 0.7 eV, and the standard errors leave that out.", "A stack has a gap if r²SCAN gives it over 0.3 eV at its one k-point. The others are averaged in, and the mean is unsound if they are the majority.", "By our own rule, a cell is partly crystallised if its cations' strongest Bragg peak is over half a perfect crystal's. Glassy ones have 0.15 to 0.4 of it, and some lie between.", "The hybrid's gaps of these glasses can miss those of real films by about 2 eV either way. Silica's is 9.9 eV against a measured 8.9 (Afanas'ev and Stesmans, 2000)."], "this_stack": {"electron_barrier_ev": 0.88, "hole_barrier_ev": 1.771, "r2scan_gap_at_one_k_point_ev": 1.571}, "mean_of_all_stacks": {"electron_barrier_ev": 0.93, "hole_barrier_ev": 1.72, "percent_with_a_gap": 100.0}, "partly_crystallised": false, "strongest_bragg_peak_of_the_cations": 0.336, "mean_atom_of_the_channel_faces": {"bonds_to_insulator_anions": 2.0, "bonds_to_insulator_cations": 0.0, "bonds_along_the_face": 0.0, "share_with_under_four_bonds": 0.0}, "largest_force_left_ev_angstrom": 0.324, "quench_ps": 14.1, "structure_from_learned_potential": {"lattice_angstrom": [[8.708, 4.354, 0.0], [-4.354, 8.708, 0.0], [0.0, 0.0, 31.234]], "sites_fractional": [["Si", 0.0078, 0.007, 0.4175], ["Si", 0.3022, 0.1022, 0.4172], ["Si", 0.1949, 0.4006, 0.417], ["Si", 0.4903, 0.4982, 0.4181], ["Si", 0.4358, 0.8073, 0.4238], ["Si", 0.7196, 0.9083, 0.4153], ["Si", 0.5992, 0.2002, 0.4178], ["Si", 0.8938, 0.3009, 0.419], ["Si", 0.7778, 0.5949, 0.4181], ["Si", 0.0651, 0.6978, 0.4203], ["C", 0.2489, 0.2519, 0.3827], ["C", 0.354, 0.9457, 0.3863], ["C", 0.451, 0.6539, 0.3853], ["C", 0.5457, 0.3497, 0.3832], ["C", 0.6553, 0.0545, 0.3825], ["C", 0.7496, 0.7495, 0.3825], ["C", 0.8441, 0.4493, 0.3838], ["C", 0.9495, 0.1539, 0.3835], ["C", 0.0489, 0.8509, 0.384], ["C", 0.1427, 0.5555, 0.3857], ["Si", 0.0996, 0.2009, 0.3484], ["Si", 0.203, 0.8969, 0.35], ["Si", 0.2982, 0.6043, 0.3502], ["Si", 0.3988, 0.3003, 0.3481], ["Si", 0.5017, 0.9999, 0.3491], ["Si", 0.5989, 0.7005, 0.3483], ["Si", 0.6964, 0.3987, 0.3485], ["Si", 0.8021, 0.1027, 0.3479], ["Si", 0.9, 0.7997, 0.348], ["Si", 0.9957, 0.5001, 0.3489], ["C", 0.15, 0.05, 0.3137], ["C", 0.45, 0.15, 0.3137], ["C", 0.35, 0.45, 0.3137], ["C", 0.65, 0.55, 0.3137], ["C", 0.55, 0.85, 0.3137], ["C", 0.85, 0.95, 0.3137], ["C", 0.75, 0.25, 0.3137], ["C", 0.05, 0.35, 0.3137], ["C", 0.95, 0.65, 0.3137], ["C", 0.25, 0.75, 0.3137], ["Si", 0.0, 0.0, 0.2788], ["Si", 0.3, 0.1, 0.2788], ["Si", 0.2, 0.4, 0.2788], ["Si", 0.5, 0.5, 0.2788], ["Si", 0.4, 0.8, 0.2788], ["Si", 0.7, 0.9, 0.2788], ["Si", 0.6, 0.2, 0.2788], ["Si", 0.9, 0.3, 0.2788], ["Si", 0.8, 0.6, 0.2788], ["Si", 0.1, 0.7, 0.2788], ["C", 0.25, 0.25, 0.244], ["C", 0.35, 0.95, 0.244], ["C", 0.45, 0.65, 0.244], ["C", 0.55, 0.35, 0.244], ["C", 0.65, 0.05, 0.244], ["C", 0.75, 0.75, 0.244], ["C", 0.85, 0.45, 0.244], ["C", 0.95, 0.15, 0.244], ["C", 0.05, 0.85, 0.244], ["C", 0.15, 0.55, 0.244], ["Si", 0.1, 0.2, 0.2091], ["Si", 0.2, 0.9, 0.2091], ["Si", 0.3, 0.6, 0.2091], ["Si", 0.4, 0.3, 0.2091], ["Si", 0.5, 1.0, 0.2091], ["Si", 0.6, 0.7, 0.2091], ["Si", 0.7, 0.4, 0.2091], ["Si", 0.8, 0.1, 0.2091], ["Si", 0.9, 0.8, 0.2091], ["Si", 1.0, 0.5, 0.2091], ["C", 0.15, 0.05, 0.1743], ["C", 0.45, 0.15, 0.1743], ["C", 0.35, 0.45, 0.1743], ["C", 0.65, 0.55, 0.1743], ["C", 0.55, 0.85, 0.1743], ["C", 0.85, 0.95, 0.1743], ["C", 0.75, 0.25, 0.1743], ["C", 0.05, 0.35, 0.1743], ["C", 0.95, 0.65, 0.1743], ["C", 0.25, 0.75, 0.1743], ["Si", 0.0, 0.0, 0.1394], ["Si", 0.3, 0.1, 0.1394], ["Si", 0.2, 0.4, 0.1394], ["Si", 0.5, 0.5, 0.1394], ["Si", 0.4, 0.8, 0.1394], ["Si", 0.7, 0.9, 0.1394], ["Si", 0.6, 0.2, 0.1394], ["Si", 0.9, 0.3, 0.1394], ["Si", 0.8, 0.6, 0.1394], ["Si", 0.1, 0.7, 0.1394], ["C", 0.25, 0.25, 0.1046], ["C", 0.35, 0.95, 0.1046], ["C", 0.45, 0.65, 0.1046], ["C", 0.55, 0.35, 0.1046], ["C", 0.65, 0.05, 0.1046], ["C", 0.75, 0.75, 0.1046], ["C", 0.85, 0.45, 0.1046], ["C", 0.95, 0.15, 0.1046], ["C", 0.05, 0.85, 0.1046], ["C", 0.15, 0.55, 0.1046], ["Si", 0.0986, 0.2015, 0.0704], ["Si", 0.2048, 0.8987, 0.0697], ["Si", 0.3016, 0.5997, 0.0707], ["Si", 0.3997, 0.3, 0.0706], ["Si", 0.4941, 0.9982, 0.0681], ["Si", 0.5988, 0.6995, 0.068], ["Si", 0.7042, 0.4009, 0.069], ["Si", 0.7997, 0.0995, 0.0713], ["Si", 0.899, 0.7981, 0.0708], ["Si", 0.9946, 0.5009, 0.0688], ["C", 0.1532, 0.0517, 0.0363], ["C", 0.4459, 0.1519, 0.0345], ["C", 0.3506, 0.4503, 0.0368], ["C", 0.6591, 0.5495, 0.0326], ["C", 0.5381, 0.8485, 0.031], ["C", 0.847, 0.9483, 0.0373], ["C", 0.7516, 0.2455, 0.0357], ["C", 0.0418, 0.3496, 0.0334], ["C", 0.9465, 0.6538, 0.0337], ["C", 0.2529, 0.7461, 0.0348], ["Si", 0.0035, 0.9857, 0.0071], ["Si", 0.2902, 0.1299, 0.9992], ["Si", 0.1957, 0.4124, 0.0032], ["Si", 0.5067, 0.4852, 0.0026], ["Si", 0.3924, 0.7628, 0.9919], ["Si", 0.6924, 0.911, 0.0022], ["Si", 0.5999, 0.1991, 0.002], ["Si", 0.9002, 0.2696, 0.9988], ["Si", 0.7982, 0.6275, 0.994], ["Si", 0.1027, 0.6954, 0.0028], ["O", 0.1007, 0.9223, 0.7737], ["O", 0.9159, 0.7916, 0.8288], ["Ti", 0.6481, 0.255, 0.8594], ["O", 0.9557, 0.1429, 0.8146], ["Ti", 0.0352, 0.7445, 0.5148], ["N", 0.0015, 0.297, 0.8895], ["O", 0.9434, 0.4255, 0.5943], ["O", 0.2191, 0.2989, 0.5203], ["O", 0.891, 0.8569, 0.5289], ["O", 0.0653, 0.9985, 0.9052], ["O", 0.3647, 0.8906, 0.7282], ["Ti", 0.9414, 0.0396, 0.5514], ["O", 0.6012, 0.7158, 0.7029], ["N", 0.4251, 0.4352, 0.7757], ["Ti", 0.1955, 0.5202, 0.7699], ["O", 0.7665, 0.0138, 0.5772], ["O", 0.862, 0.9545, 0.4418], ["Ti", 0.007, 0.0052, 0.6612], ["N", 0.636, 0.5381, 0.4492], ["Al", 0.7387, 0.378, 0.6781], ["O", 0.3092, 0.7916, 0.9475], ["O", 0.7293, 0.4289, 0.5434], ["Al", 0.3707, 0.3819, 0.5429], ["O", 0.371, 0.775, 0.6491], ["O", 0.3091, 0.0395, 0.9579], ["O", 0.0471, 0.3523, 0.4435], ["Al", 0.7481, 0.8215, 0.5708], ["O", 0.6324, 0.8103, 0.6185], ["N", 0.2144, 0.6533, 0.7299], ["Al", 0.8477, 0.4353, 0.9095], ["O", 0.5027, 0.3154, 0.5093], ["Al", 0.054, 0.6858, 0.6966], ["Ti", 0.0273, 0.6101, 0.5985], ["O", 0.3751, 0.5002, 0.6707], ["Al", 0.2641, 0.4381, 0.6277], ["O", 0.1537, 0.3029, 0.6448], ["O", 0.9618, 0.1167, 0.9771], ["O", 0.098, 0.5831, 0.6509], ["Ti", 0.9924, 0.3238, 0.8326], ["O", 0.0345, 0.0132, 0.6026], ["Ti", 0.9305, 0.9482, 0.7984], ["O", 0.6757, 0.3913, 0.8937], ["Ti", 0.0461, 0.3852, 0.5431], ["O", 0.3967, 0.2168, 0.6853], ["O", 0.0618, 0.8501, 0.9775], ["Ti", 0.4572, 0.7264, 0.524], ["O", 0.0931, 0.1114, 0.7057], ["O", 0.5846, 0.8672, 0.4425], ["O", 0.1228, 0.7589, 0.5694], ["Al", 0.2098, 0.9255, 0.5775], ["O", 0.8524, 0.5596, 0.9511], ["O", 0.309, 0.132, 0.7762], ["O", 0.5364, 0.0603, 0.6268], ["Ti", 0.0746, 0.2987, 0.6953], ["Al", 0.4614, 0.8927, 0.6157], ["Al", 0.7626, 0.4124, 0.5967], ["O", 0.6501, 0.0561, 0.9772], ["O", 0.4502, 0.1483, 0.4407], ["Al", 0.1348, 0.1495, 0.4992], ["O", 0.9013, 0.357, 0.6994], ["O", 0.1844, 0.4826, 0.5785], ["O", 0.1482, 0.5532, 0.9774], ["Ti", 0.6584, 0.3852, 0.4926], ["O", 0.8255, 0.0173, 0.6651], ["O", 0.3806, 0.7593, 0.4701], ["Al", 0.7121, 0.085, 0.6266], ["O", 0.8627, 0.7109, 0.6056], ["Ti", 0.393, 0.7249, 0.7011], ["O", 0.8922, 0.5014, 0.8567], ["Al", 0.6239, 0.4482, 0.7744], ["O", 0.5499, 0.3414, 0.9778], ["O", 0.9953, 0.5667, 0.5264], ["O", 0.0796, 0.854, 0.6792], ["O", 0.2038, 0.373, 0.7306], ["Al", 0.8836, 0.6194, 0.8153], ["O", 0.414, 0.5572, 0.5401], ["O", 0.241, 0.2765, 0.9772], ["O", 0.3399, 0.4505, 0.4415], ["Al", 0.7274, 0.695, 0.6532], ["O", 0.4588, 0.2326, 0.8519], ["Al", 0.7429, 0.7396, 0.7388], ["O", 0.7276, 0.2667, 0.6309], ["O", 0.7299, 0.6063, 0.7796], ["O", 0.4638, 0.6188, 0.9752], ["O", 0.7031, 0.3275, 0.8077], ["O", 0.6334, 0.7558, 0.5334], ["Ti", 0.412, 0.3752, 0.7123], ["O", 0.2918, 0.0191, 0.6186], ["O", 0.3838, 0.3202, 0.5986], ["O", 0.183, 0.3621, 0.8215], ["Ti", 0.9321, 0.1365, 0.9092], ["O", 0.9178, 0.6455, 0.4437], ["N", 0.152, 0.068, 0.4462], ["Ti", 0.3492, 0.2834, 0.8089], ["O", 0.8007, 0.8965, 0.76], ["O", 0.3831, 0.8554, 0.5643], ["Al", 0.1945, 0.9244, 0.9354], ["O", 0.1372, 0.9942, 0.5299], ["O", 0.0146, 0.5361, 0.7842], ["Al", 0.3871, 0.1668, 0.6306], ["O", 0.6165, 0.391, 0.7188], ["O", 0.8419, 0.3046, 0.9524], ["O", 0.8643, 0.6882, 0.6978], ["N", 0.7431, 0.2573, 0.4491], ["O", 0.7447, 0.7787, 0.9754], ["N", 0.9688, 0.2108, 0.5266], ["Ti", 0.2279, 0.0077, 0.7424], ["O", 0.711, 0.5161, 0.6413], ["O", 0.1312, 0.7517, 0.4652], ["O", 0.7653, 0.1179, 0.8822]]}, "structure_after_r2scan": {"lattice_angstrom": [[8.708, 4.354, 0.0], [-4.354, 8.708, 0.0], [0.0, 0.0, 31.234]], "sites_fractional": [["Si", 0.0085, 0.0037, 0.4171], ["Si", 0.3055, 0.0996, 0.4149], ["Si", 0.1977, 0.3994, 0.4164], ["Si", 0.4941, 0.4975, 0.4181], ["Si", 0.4369, 0.8016, 0.4247], ["Si", 0.7203, 0.9072, 0.4153], ["Si", 0.6016, 0.1998, 0.4178], ["Si", 0.8982, 0.301, 0.4185], ["Si", 0.7822, 0.5946, 0.4179], ["Si", 0.0678, 0.6932, 0.4167], ["C", 0.2506, 0.2509, 0.3821], ["C", 0.3564, 0.9415, 0.386], ["C", 0.4517, 0.6524, 0.3853], ["C", 0.5475, 0.3491, 0.3832], ["C", 0.6566, 0.0536, 0.3826], ["C", 0.7501, 0.7493, 0.3825], ["C", 0.8465, 0.4488, 0.3833], ["C", 0.9519, 0.1527, 0.3836], ["C", 0.0484, 0.8495, 0.3829], ["C", 0.1448, 0.5514, 0.384], ["Si", 0.1004, 0.2008, 0.3483], ["Si", 0.2033, 0.8963, 0.3497], ["Si", 0.2994, 0.6031, 0.3498], ["Si", 0.4003, 0.3006, 0.3481], ["Si", 0.5032, 0.9987, 0.3492], ["Si", 0.5993, 0.7006, 0.3485], ["Si", 0.698, 0.3987, 0.3486], ["Si", 0.8031, 0.1027, 0.3481], ["Si", 0.8995, 0.7995, 0.3477], ["Si", 0.9964, 0.4991, 0.3484], ["C", 0.15, 0.05, 0.3137], ["C", 0.45, 0.15, 0.3137], ["C", 0.35, 0.45, 0.3137], ["C", 0.65, 0.55, 0.3137], ["C", 0.55, 0.85, 0.3137], ["C", 0.85, 0.95, 0.3137], ["C", 0.75, 0.25, 0.3137], ["C", 0.05, 0.35, 0.3137], ["C", 0.95, 0.65, 0.3137], ["C", 0.25, 0.75, 0.3137], ["Si", 0.0, 0.0, 0.2788], ["Si", 0.3, 0.1, 0.2788], ["Si", 0.2, 0.4, 0.2788], ["Si", 0.5, 0.5, 0.2788], ["Si", 0.4, 0.8, 0.2788], ["Si", 0.7, 0.9, 0.2788], ["Si", 0.6, 0.2, 0.2788], ["Si", 0.9, 0.3, 0.2788], ["Si", 0.8, 0.6, 0.2788], ["Si", 0.1, 0.7, 0.2788], ["C", 0.25, 0.25, 0.244], ["C", 0.35, 0.95, 0.244], ["C", 0.45, 0.65, 0.244], ["C", 0.55, 0.35, 0.244], ["C", 0.65, 0.05, 0.244], ["C", 0.75, 0.75, 0.244], ["C", 0.85, 0.45, 0.244], ["C", 0.95, 0.15, 0.244], ["C", 0.05, 0.85, 0.244], ["C", 0.15, 0.55, 0.244], ["Si", 0.1, 0.2, 0.2091], ["Si", 0.2, 0.9, 0.2091], ["Si", 0.3, 0.6, 0.2091], ["Si", 0.4, 0.3, 0.2091], ["Si", 0.5, 1.0, 0.2091], ["Si", 0.6, 0.7, 0.2091], ["Si", 0.7, 0.4, 0.2091], ["Si", 0.8, 0.1, 0.2091], ["Si", 0.9, 0.8, 0.2091], ["Si", 1.0, 0.5, 0.2091], ["C", 0.15, 0.05, 0.1743], ["C", 0.45, 0.15, 0.1743], ["C", 0.35, 0.45, 0.1743], ["C", 0.65, 0.55, 0.1743], ["C", 0.55, 0.85, 0.1743], ["C", 0.85, 0.95, 0.1743], ["C", 0.75, 0.25, 0.1743], ["C", 0.05, 0.35, 0.1743], ["C", 0.95, 0.65, 0.1743], ["C", 0.25, 0.75, 0.1743], ["Si", 0.0, 0.0, 0.1394], ["Si", 0.3, 0.1, 0.1394], ["Si", 0.2, 0.4, 0.1394], ["Si", 0.5, 0.5, 0.1394], ["Si", 0.4, 0.8, 0.1394], ["Si", 0.7, 0.9, 0.1394], ["Si", 0.6, 0.2, 0.1394], ["Si", 0.9, 0.3, 0.1394], ["Si", 0.8, 0.6, 0.1394], ["Si", 0.1, 0.7, 0.1394], ["C", 0.25, 0.25, 0.1046], ["C", 0.35, 0.95, 0.1046], ["C", 0.45, 0.65, 0.1046], ["C", 0.55, 0.35, 0.1046], ["C", 0.65, 0.05, 0.1046], ["C", 0.75, 0.75, 0.1046], ["C", 0.85, 0.45, 0.1046], ["C", 0.95, 0.15, 0.1046], ["C", 0.05, 0.85, 0.1046], ["C", 0.15, 0.55, 0.1046], ["Si", 0.0992, 0.2006, 0.0703], ["Si", 0.2051, 0.8983, 0.0696], ["Si", 0.3017, 0.5993, 0.0705], ["Si", 0.3999, 0.3004, 0.0706], ["Si", 0.4948, 0.9986, 0.0682], ["Si", 0.5973, 0.7008, 0.0688], ["Si", 0.705, 0.4009, 0.0688], ["Si", 0.8011, 0.1013, 0.0701], ["Si", 0.8987, 0.7983, 0.0709], ["Si", 0.9956, 0.5, 0.0688], ["C", 0.1538, 0.0509, 0.036], ["C", 0.4478, 0.1533, 0.0349], ["C", 0.3511, 0.4498, 0.0364], ["C", 0.6544, 0.551, 0.0353], ["C", 0.5389, 0.8489, 0.0313], ["C", 0.8476, 0.9477, 0.0372], ["C", 0.7572, 0.2499, 0.0323], ["C", 0.0458, 0.349, 0.0338], ["C", 0.9458, 0.6532, 0.0337], ["C", 0.2532, 0.7455, 0.0346], ["Si", 0.0039, 0.9839, 0.0069], ["Si", 0.2932, 0.129, 0.9999], ["Si", 0.1976, 0.4108, 0.003], ["Si", 0.5081, 0.4851, 0.0031], ["Si", 0.3965, 0.7617, 0.9928], ["Si", 0.693, 0.911, 0.0021], ["Si", 0.6003, 0.1991, 0.0016], ["Si", 0.9139, 0.2744, 0.9957], ["Si", 0.7883, 0.6269, 0.998], ["Si", 0.1026, 0.6942, 0.0028], ["O", 0.1826, 0.87, 0.7648], ["O", 0.9879, 0.7546, 0.8192], ["Ti", 0.7218, 0.2189, 0.8558], ["O", 0.0106, 0.085, 0.7974], ["Ti", 0.1157, 0.7239, 0.5127], ["N", 0.0044, 0.2668, 0.8684], ["O", 0.01, 0.3896, 0.5883], ["O", 0.2707, 0.2601, 0.5164], ["O", 0.9613, 0.8165, 0.5274], ["O", 0.0966, 0.0009, 0.903], ["O", 0.4357, 0.8344, 0.7218], ["Ti", 0.0021, 0.9985, 0.5513], ["O", 0.6665, 0.6613, 0.6969], ["N", 0.4989, 0.3778, 0.7727], ["Ti", 0.239, 0.4673, 0.7694], ["O", 0.8292, 0.967, 0.575], ["O", 0.8626, 0.9529, 0.4415], ["Ti", 0.0728, 0.9501, 0.6579], ["N", 0.6393, 0.5397, 0.4495], ["Al", 0.8071, 0.3312, 0.6738], ["O", 0.3176, 0.7871, 0.9474], ["O", 0.7877, 0.3941, 0.539], ["Al", 0.4135, 0.3506, 0.5443], ["O", 0.4396, 0.7207, 0.6441], ["O", 0.3215, 0.0365, 0.9596], ["O", 0.0517, 0.3524, 0.4435], ["Al", 0.8132, 0.7763, 0.5667], ["O", 0.6983, 0.7602, 0.6137], ["N", 0.2663, 0.5977, 0.7289], ["Al", 0.8475, 0.4473, 0.9109], ["O", 0.5415, 0.2719, 0.5113], ["Al", 0.1181, 0.6286, 0.6911], ["Ti", 0.0956, 0.574, 0.5931], ["O", 0.4361, 0.4532, 0.6707], ["Al", 0.3174, 0.398, 0.6273], ["O", 0.2124, 0.256, 0.6417], ["O", 0.959, 0.1118, 0.9765], ["O", 0.1738, 0.5297, 0.645], ["Ti", 0.0283, 0.2656, 0.8138], ["O", 0.1029, 0.9763, 0.6003], ["Ti", 0.004, 0.8965, 0.7847], ["O", 0.7054, 0.3544, 0.8908], ["Ti", 0.1041, 0.349, 0.5369], ["O", 0.4565, 0.1643, 0.6839], ["O", 0.0648, 0.8496, 0.9768], ["Ti", 0.5255, 0.691, 0.5166], ["O", 0.1649, 0.0546, 0.7006], ["O", 0.5854, 0.8666, 0.4429], ["O", 0.1978, 0.7226, 0.5696], ["Al", 0.2845, 0.8854, 0.574], ["O", 0.8103, 0.5342, 0.9578], ["O", 0.3885, 0.0838, 0.7711], ["O", 0.6038, 0.0137, 0.6256], ["Ti", 0.1398, 0.2435, 0.6925], ["Al", 0.53, 0.8457, 0.6128], ["Al", 0.8293, 0.3656, 0.5913], ["O", 0.6495, 0.0554, 0.977], ["O", 0.4508, 0.1471, 0.4396], ["Al", 0.1872, 0.1082, 0.4987], ["O", 0.968, 0.3072, 0.6963], ["O", 0.2586, 0.4374, 0.5731], ["O", 0.1465, 0.5516, 0.9772], ["Ti", 0.6721, 0.3804, 0.4944], ["O", 0.8922, 0.9687, 0.6618], ["O", 0.4005, 0.7409, 0.4726], ["Al", 0.7789, 0.0391, 0.6246], ["O", 0.9297, 0.666, 0.6012], ["Ti", 0.4579, 0.6669, 0.6959], ["O", 0.9044, 0.5391, 0.8685], ["Al", 0.6975, 0.3992, 0.7704], ["O", 0.5521, 0.3427, 0.9774], ["O", 0.0732, 0.5442, 0.5238], ["O", 0.1425, 0.7918, 0.67], ["O", 0.2622, 0.3237, 0.7284], ["Al", 0.9309, 0.5839, 0.8174], ["O", 0.493, 0.5162, 0.5327], ["O", 0.241, 0.2737, 0.9767], ["O", 0.3429, 0.4485, 0.4411], ["Al", 0.791, 0.6433, 0.6482], ["O", 0.5399, 0.1798, 0.8442], ["Al", 0.8086, 0.6839, 0.7329], ["O", 0.8011, 0.2195, 0.6263], ["O", 0.7896, 0.5634, 0.7759], ["O", 0.4684, 0.6184, 0.9755], ["O", 0.8009, 0.2939, 0.8035], ["O", 0.7019, 0.723, 0.5265], ["Ti", 0.4782, 0.3239, 0.711], ["O", 0.3618, 0.9735, 0.616], ["O", 0.4438, 0.2787, 0.5985], ["O", 0.2395, 0.3014, 0.8138], ["Ti", 0.9673, 0.135, 0.9082], ["O", 0.9258, 0.6421, 0.4419], ["N", 0.1585, 0.0574, 0.4441], ["Ti", 0.4143, 0.2331, 0.8058], ["O", 0.8738, 0.8441, 0.7471], ["O", 0.456, 0.814, 0.5602], ["Al", 0.2091, 0.9212, 0.9368], ["O", 0.2033, 0.9487, 0.5264], ["O", 0.0572, 0.4738, 0.789], ["Al", 0.4546, 0.1223, 0.6286], ["O", 0.6846, 0.3412, 0.7148], ["O", 0.9252, 0.3168, 0.945], ["O", 0.9291, 0.6266, 0.6922], ["N", 0.7471, 0.2604, 0.4478], ["O", 0.7458, 0.777, 0.9761], ["N", 0.0262, 0.1705, 0.5278], ["Ti", 0.3092, 0.9617, 0.7364], ["O", 0.7757, 0.466, 0.6361], ["O", 0.1582, 0.7407, 0.4573], ["O", 0.8032, 0.0798, 0.8868]]}, "definitions": "The barrier for holes is the channel's valence edge less the insulator's, and that for electrons is the insulator's conduction edge less the channel's. By our own rule, the glass's valence edge passes over one filled level for every 20 anions, which in oxides usually puts it 0.2 to 0.7 eV under the highest, and with nitrogen can put it further. Its conduction edge passes over up to as many empty levels that are spread over fewer than ten atoms.", "run_times": ["r²SCAN and HSE06 on the channel's crystal in our DFT code (8 atoms): 9 s on 16 vCPUs (AMD EPYC).", "melt, quench and vibrations of the glass with PET-MAD, 6 runs (112 atoms): 2,227 to 2,305 s each on 4 vCPUs (AMD EPYC).", "r²SCAN relaxation of the glass in our DFT code, 6 runs (112 atoms): 220 to 938 s each on 16 vCPUs (AMD EPYC).", "levels of the glass in our DFT code, once with HSE06 and twice with dielectric-dependent PBE0, 6 runs (112 atoms): 280 to 652 s each on 16 vCPUs (AMD EPYC).", "melt and quench of the insulator on the channel with PET-MAD, 10 runs (240 atoms): 618 to 1,605 s each on 16 vCPUs (AMD EPYC, Intel Xeon).", "r²SCAN relaxation of the stack in our DFT code, 10 runs (240 atoms): 84 to 164 s each on 16 vCPUs (AMD EPYC, Intel Xeon)."]}